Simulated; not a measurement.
{"formula": "Mn3Te2Se2", "space_group": "C2/m", "property": "relaxed structure and formation energy", "method": {"name": "r²SCAN", "program": "dft", "known_error": "On magnetic metals in our tests, it missed measured formation enthalpies by 0.08 eV per atom and volumes by 2% on average. Its competing phases and elements may have used any of our builds. Put on one zero, their energies agreed within 0.13 meV per atom in nine of ten, but about one magnetic run in fifty ended in another state."}, "notes": ["A learned potential took the relaxation's first steps, and DFT finished it. No distortion of lower symmetry was looked for, except any that an order of spins or orbitals brings, so the crystal may be unstable against one.", "The values with spin–orbit coupling rest on a further run, with no atom moved and the spins started along c. All the others leave it out.", "The hull is built from a list of measured and predicted phases of these elements, in the same method. Most of those were relaxed by a learned potential and then loosely by DFT, which in a few left the potential's cell as it was.", "In our tests the cohesive energies of 22 transition metals missed by 0.4 eV per atom on average, and a compound carries its elements' errors in proportion.", "The states at the Fermi level are averaged over about 0.1 eV.", "A label such as Mn1 counts that element's sites, in the structure's order.", "Our list of phases has no other structure of this formula, so none was compared.", "Without a U, r²SCAN can turn an insulating sulfide or selenide with moments into a metal, as r²SCAN did GaV₄S₈ in our tests, though most such metals had no gap in HSE06 either.", "r²SCAN can give a metal moments that are too large, or that the real one lacks, and can choose the wrong order.", "r²SCAN's large moments on Mn made several metals' volumes over 5% too large in our tests."], "caution": "Some of these results are doubtful; see the notes after them.", "structure": {"cell": {"a": 14.107, "b": 3.979, "c": 6.631, "beta": 118.61}, "sites": [["Mn", "2a", 0, 0, 0], ["Mn", "4i", 0.2671, 0, 0.2115], ["Te", "4i", 0.3642, 0, 0.6962], ["Se", "4i", 0.119, 0, 0.8006]], "relaxed_in": "r²SCAN", "before_relaxation": {"source": "a calculated one from the Alexandria database", "space_group": "C2/m", "cell": {"a": 13.034, "b": 3.93, "c": 6.726, "beta": 117.17}, "sites": [["Mn", "2a", 0, 0, 0], ["Mn", "4i", 0.2528, 0, 0.2117], ["Te", "4i", 0.3727, 0, 0.6937], ["Se", "4i", 0.121, 0, 0.7941]]}}, "values": {"formation_energy_eV_per_atom": -0.643, "energy_above_hull_meV_per_atom": 68, "cohesive_energy_eV_per_atom": 3.4, "band_gap_eV": 0.0, "states_at_fermi_level_per_eV_per_atom": 0.43, "unenhanced_sommerfeld_coefficient_mJ_per_K2_per_mol_of_atoms": 1.01, "density_g_per_cm3": 5.88, "volume_Å3_per_atom": 23.34, "magnetic_order": "antiferromagnetic", "kind_of_order_is_decided_in_this_method": true, "net_moment_μB_per_formula_unit": 0.0, "formation_energy_with_spin_orbit_eV_per_atom": -0.642, "band_gap_with_spin_orbit_eV": 0.0, "states_at_fermi_level_with_spin_orbit_per_eV_per_atom": 0.4, "dimensions_of_bonding": 3, "is_polar": false, "nearest_neighbours_Å": {"Mn–Se": 2.52, "Mn–Te": 2.83}, "neighbours": {"Mn1": "2 Se at 2.59 Å and 4 Te at 2.83 Å [MnSe₂Te₄ octahedron]", "Mn2": "3 Se (1 at 2.52 and 2 at 2.58 Å) and 3 Te (1 at 2.83 and 2 at 2.98 Å) [MnSe₃Te₃ octahedron, angles 77 to 101°]", "Te": "5 Mn (3 at 2.83 and 2 at 2.98 Å)", "Se": "4 Mn (1 at 2.52, 2 at 2.58 and 1 at 2.59 Å)"}, "shortest_distances_of_other_pairs_Å": {"Mn–Mn": 3.28}, "lowest_mixture_of_other_formulas": [{"formula": "MnSe", "space_group": "F-43m", "share_of_atoms": 0.571, "formation_energy_eV_per_atom": -0.94, "structure_is_from": "the Materials Project"}, {"formula": "MnTe", "space_group": "P4/nmm", "share_of_atoms": 0.286, "formation_energy_eV_per_atom": -0.607, "structure_is_from": "our own calculations"}, {"formula": "Te", "share_of_atoms": 0.143}], "energy_above_that_mixture_meV_per_atom": 68}, "notes_on_the_results": {"notes": ["In a separate calculation of its elastic constants at 0 K, a strain lowered the structure's energy, so it came out mechanically unstable. These values are for it undistorted.", "Through its 4 Te and 2 Se, Mn1 shares faces with 2 Mn, edges with 2 Mn, and corners with 12 Mn (Mn–Se/Te–Mn 126 to 127°). Through its 3 Te and 3 Se, Mn2 shares a face with 1 Mn, edges with 6 Mn, and corners with 6 Mn (Mn–Se/Te–Mn 126 to 127°).", "The formation energy is relative to antiferromagnetic δ-Mn (lower in r²SCAN than its usual form), trigonal Te and trigonal Se.", "The MnSe in the mixture lies 40 meV per atom below its usual form, which is in space group Fm-3m (COD 1541251).", "The MnTe in the mixture lies 49 meV per atom below its usual form, which is in space group P6_3/mmc (COD 1537607).", "Against the structure on which the magnetic orders were first compared, the lowest one's relaxation strains the crystal by up to 3.5% and shifts atoms by up to 0.12 Å."]}, "run_times": {"relaxation_and_ground_state": ["The learned potential PET-OMat, first guess at the structure, which DFT may not use (7 atoms): 8 s on 4 vCPUs (Intel Xeon).", "r²SCAN single point (7 atoms, 60 k-points, spin-polarised): 12 s on 4 vCPUs (AMD EPYC).", "r²SCAN single point, 28 runs (spin-polarised): from 9 s (7 atoms, 300 k-points, light settings) to 67 s (28 atoms, 128 k-points, light settings) on 16 vCPUs (AMD EPYC), summing to 7.9 min.", "r²SCAN relaxation, 6 runs (spin-polarised): from 26 s (14 atoms, 120 k-points, 3 steps) to 70 s (14 atoms, 120 k-points, 8 steps) on 16 vCPUs (AMD EPYC), summing to 3.8 min.", "r²SCAN single point with band energies (14 atoms, 288 k-points, bands at 232 k-points, spin-polarised): 61 s on 16 vCPUs (AMD EPYC).", "r²SCAN single point with density of states (14 atoms, 64 k-points, 512-point k-mesh for the density of states, spin-polarised): 26 s on 16 vCPUs (AMD EPYC).", "r²SCAN+SOC single point with density of states (14 atoms, 64 k-points, 512-point k-mesh for the density of states): 1.7 min on 16 vCPUs (AMD EPYC).", "Together these used 4.0 vCPU-hours."]}}